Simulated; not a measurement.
{"formula": "BaZn2O3", "space_group": "Immm", "property": "surface energy and band edges", "of": {"face": "(0 1 0)", "termination": "BaZn2O3, with BaZn2O3 at 2.16 Å beneath it as cut"}, "method": {"name": "r²SCAN on a slab, with HSE06 for the band edges that are marked so", "program": "dft", "known_error": "In our tests on ten faces, ionisation energies were on average 0.4 eV off in HSE06 and 0.8 in r²SCAN, and up to 1.1 and 1.7 too low (MgO), and seven faces' affinities 0.3 and 0.4 eV off on average, and up to 0.9 and 1.2; the surface energy is untested."}, "notes": ["The cut breaks 10.8 Ba–O (2.79 Å) and 10.8 Zn–O (2.17 Å) bonds per nm², for the two new faces together.", "The slab is bare and stoichiometric. A learned potential (PET-OMat) chose its cut and starting positions, from which r²SCAN relaxed it, with its middle held. A reconstruction may have been missed.", "The remaining notes are on the crystal's structure and ground state.", "The gap of an oxide of Zn, Cd, In or tetravalent Sn in r²SCAN is often half the real one."], "values": {"surface_energy_J_per_m2": 0.83, "ionisation_energy_eV": 4.47, "electron_affinity_eV": 2.36, "ionisation_energy_hse06_eV": 5.14, "electron_affinity_hse06_eV": 1.98, "gap_at_face_eV": 2.11, "tensile_surface_stress_averaged_over_directions_N_per_m": 2.3, "outer_atoms_move_out_from_slab_middle_A": {"Ba": -0.09, "Zn": -0.05, "O": {"least": -0.21, "greatest": 0.05}}}, "structure": {"cell": {"a": 3.531, "b": 4.31, "c": 10.47}, "sites": [["Ba", "2a", 0, 0, 0], ["Zn", "4i", 0, 0, 0.3111], ["O", "2c", 0.5, 0.5, 0], ["O", "4j", 0.5, 0, 0.2146]], "relaxed_in": "r²SCAN", "starting_structure": "a calculated one from the Alexandria database", "slab": {"atoms": 48, "thickness_A": 17.2, "surface_cell": {"a": 3.53, "b": 10.47, "gamma": 90.0}}}, "ground_state": {"method": "r²SCAN", "program": "dft", "energy_above_hull_meV_per_atom": 23, "magnetic_order": "none"}, "run_times": {"this_property": ["The learned potential PET-OMat, first guess at the structure, which DFT may not use (6 atoms): 9 s on 4 vCPUs (Intel Xeon).", "The learned potential PET-OMat, screening and relaxations of candidate slabs, 3 runs (at most 128 atoms): from 34 s (1 face) to 6.6 min (13 faces) on 16 vCPUs (AMD EPYC), summing to 8.0 min.", "r²SCAN relaxation in a fixed cell, 3 runs (cell with vacuum): from 24 s (18 atoms, 20 k-points, 4 steps) to 56 s (48 atoms, 9 k-points, 5 steps) on 4 vCPUs, summing to 1.8 min.", "r²SCAN relaxation in a fixed cell, 3 runs (cell with vacuum): from 10 s (24 atoms, 20 k-points, 4 steps) to 33 s (72 atoms, 9 k-points, 4 steps) on 16 vCPUs (AMD EPYC), summing to 65 s.", "r²SCAN single point, 11 runs: from 5 s (6 atoms, 144 k-points) to 68 s (48 atoms, 12 k-points, cell with vacuum) on 4 vCPUs, summing to 4.7 min.", "r²SCAN single point, 2 runs (cell with vacuum): 14 s (48 atoms, 6 k-points) and 32 s (72 atoms, 12 k-points) on 16 vCPUs (AMD EPYC).", "r²SCAN single point with band energies, 3 runs (cell with vacuum): from 25 s (24 atoms, 30 k-points, bands at 44 k-points) to 78 s (72 atoms, 12 k-points, bands at 29 k-points) on 16 vCPUs (AMD EPYC), summing to 2.4 min.", "r²SCAN single point with band energies, 2 runs (6 atoms, bands at 1 k-point): 4 s (128 k-points) and 4 s (100 k-points) on 4 vCPUs (AMD EPYC).", "HSE06 single point (6 atoms, 128 k-points): 8 s on 16 vCPUs (Intel Xeon).", "HSE06 single point, 3 runs (cell with vacuum): from 42 s (18 atoms, 12 k-points) to 15 min (48 atoms, 6 k-points) on 16 vCPUs (AMD EPYC), summing to 20 min.", "Together these used 9.1 vCPU-hours.", "These runs were for 3 cuts of its faces together."]}}